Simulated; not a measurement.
{"formula": "WCrAl", "space_group": "P3m1", "property": "altermagnetism and spin splitting", "method": {"name": "r²SCAN", "program": "dft", "known_error": "Its classing of a given order agreed with a second analysis for all 137 antiferromagnets in our tests, so it is as sure as the calculated order and structure."}, "notes": ["The values leave out spin–orbit coupling.", "The remaining notes are on the crystal's structure and ground state.", "r²SCAN puts the magnetic metals Cr, Fe and Co too low in energy beside many of their compounds, so one that has been made can seem unstable, most of all where that element is among its competing phases.", "r²SCAN can give a metal moments that are too large, or that the real one lacks, and can choose the wrong order."], "values": {"is_altermagnet": false, "largest_spin_moment_within_a_sphere_μB": 2.03}, "structure": {"cell": {"a": 4.304, "c": 2.677}, "sites": [["W", "1a", 0, 0, 0], ["Cr", "1b", "1/3", "2/3", 0.2559], ["Al", "1c", "2/3", "1/3", 0.5881]], "relaxed_in": "r²SCAN", "starting_structure": "a calculated one from the Alexandria database"}, "ground_state": {"method": "r²SCAN", "program": "dft", "energy_above_hull_meV_per_atom": 136, "magnetic_order": "antiferromagnetic"}, "notes_on_the_results": {"notes": ["In the calculated order, spins are opposed in all of the Cr–Cr pairs at 2.68 Å. The real crystal's pattern can be another.", "It isn't an altermagnet, since a translation takes one spin's atoms to the other's, which makes the two spins' bands the same at every k-point. None of the orders that were searched is one."]}}